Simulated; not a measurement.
{"formula": "OsC4O4Cl2", "space_group": "C2/c", "property": "effective masses", "method": {"name": "r²SCAN+rVV10 without spin–orbit coupling or phonons, as the bare bands' conductivity masses, averaged over each edge's carriers at 300 K", "program": "The DFT code and BoltzTraP2 26.3.1"}, "notes": ["A carrier's mass is the harmonic mean over directions.", "The distance to the next band is the least at one k-point, among the states within 0.1 eV of the edge.", "Spin–orbit coupling on its heavy atoms can change the masses markedly.", "Coordinates of k are in the reciprocal axes of the conventional cell.", "The remaining notes are on the crystal's structure and ground state.", "In a crystal of molecules, the gap in r²SCAN+rVV10 was typically 35 to 45% narrower than by G₀W₀ in our tests."], "caution": "Some of these results are doubtful; see the notes after them.", "values": {"electron_mass_mₑ": 2.5, "electron_masses_by_direction_mₑ": {"at 3° from a": 1.2, "at 3° from the normal to the ab plane": 3.4, "along b": 15}, "electron_density_of_states_mass_mₑ": 3.5, "effective_density_of_conduction_states_at_300_K_per_cm3": 1.7e+20, "conduction_bottom_at": "Γ", "distance_to_the_next_conduction_band_eV": 0.0, "hole_mass_mₑ": 19, "hole_masses_by_direction_mₑ": {"along b": 11, "at 19° from a": 25, "at 19° from the normal to the ab plane": 32}, "hole_density_of_states_mass_mₑ": 22, "effective_density_of_valence_states_at_300_K_per_cm3": 2.6e+21, "valence_top_at": "near k = (0.11, 0.29, 0.24)", "distance_to_the_next_valence_band_eV": 0.0}, "structure": {"cell": {"a": 6.549, "b": 10.159, "c": 11.418, "beta": 96.11}, "sites": [["Os", "4e", 0, 0.0703, 0.25], ["C", "8f", 0.0919, 0.2024, 0.1499], ["C", "8f", 0.2257, 0.4339, 0.6587], ["O", "8f", 0.0646, 0.4335, 0.6124], ["O", "8f", 0.1426, 0.2844, 0.0918], ["Cl", "8f", 0.1297, 0.8972, 0.1302]], "relaxed_in": "r²SCAN+rVV10", "starting_structure": "a measured one from the Crystallography Open Database"}, "ground_state": {"method": "r²SCAN+rVV10", "program": "dft", "energy_above_hull_meV_per_atom": 98, "magnetic_order": "none"}, "notes_on_the_results": {"notes": ["The valence band comes within 0.02 eV of its top at Γ too."], "on_the_method": {"known_error": "We have no test on crystals of molecules or on bands as narrow as its holes', whose masses depend strongly on the functional, and whose real carriers often hop as small polarons."}}, "run_times": {"this_property": ["r²SCAN+rVV10 single point with band energies, 6 runs (22 atoms, 32 k-points): from 5 s (bands at 44 k-points) to 29 s (bands at 320 k-points) on 16 vCPUs, summing to 1.7 min.", "r²SCAN+rVV10 single point with band energies (22 atoms, 32 k-points, bands at 1 k-point): 7 s on 4 vCPUs (AMD EPYC).", "BoltzTraP2, band interpolation and Boltzmann transport (22 atoms, 12 bands, 544 irreducible k-points): 18 s on 4 vCPUs (Intel Xeon).", "Together these used 28 vCPU-minutes."]}}